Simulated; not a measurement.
{"formula": "RbMgAsI6", "space_group": "P312", "property": "point defect", "of": {"defect": "As vacancy"}, "method": {"name": "r²SCAN+rVV10 supercell at one k-point, searched from several starting structures in PBEsol, corrected for its size, and set against HSE06's band edges", "program": "VASP 6.6.1, with our DFT code for the band edges and the permittivity, and pydefect 0.10.1 for the correction"}, "notes": ["Charges from +3 to −3 were calculated, in a supercell of 54 atoms whose images lie 12.9 Å apart. There, at one mean-value k-point, away from Γ, VASP relaxed 40 defect structures with PBEsol, and then, with r²SCAN+rVV10, the best at each charge that the defect held. A relaxation stops, often at its first step in the second functional, once it is predicted to gain under 4 meV more in the first or 8 meV in the second, and that gain is counted. One that runs out of steps may have up to 50 meV left. The size correction (after Kumagai and Oba) uses a static permittivity of 5.6 to 13.1 by axis.", "The remaining notes are on the crystal's structure and ground state.", "The gap of a halide in r²SCAN+rVV10 is typically 25 to 35% too narrow, by our tests.", "With spin–orbit coupling a gap in r²SCAN+rVV10 is usually too narrow, so it needn't be nearer the real one than the gap without."], "caution": "Some of these results are doubtful; see the notes after them.", "values": {"stable_charges": null, "transition_levels": null, "formation_energy_with_fermi_level_at_valence_band_top_eV": null, "formation_energy_with_fermi_level_in_mid_gap_eV": null}, "structure": {"cell": {"a": 7.432, "c": 7.933}, "sites": [["Rb", "1a", 0, 0, 0], ["Mg", "1d", "1/3", "2/3", 0.5], ["As", "1f", "2/3", "1/3", 0.5], ["I", "6l", 0.3695, 0.003, 0.7104]], "relaxed_in": "r²SCAN+rVV10", "starting_structure": "a calculated one from the Alexandria database"}, "ground_state": {"method": "r²SCAN+rVV10", "program": "our DFT code", "energy_above_hull_meV_per_atom": 56, "magnetic_order": "none"}, "notes_on_the_results": {"notes": ["The band edges are HSE06's, by our DFT code, 3.2 eV apart. Aligned by the mean electrostatic potential, HSE06's valence-band top lies 0.28 eV below r²SCAN+rVV10's, and its conduction-band bottom 0.22 eV above r²SCAN+rVV10's, whose gap is 2.71 eV with the supercell's settings. These values leave out spin–orbit coupling, which narrows the ground state's gap by 0.27 eV. Unless it is said below, a deep level stays put while those edges move, so its depth changes by that edge's shift.", "The defect's levels aren't settled, since at a charge of +3, +2, +1, −1, −2 and −3 the whole cell rearranged. Started from the same rearrangement, the perfect supercell gains nothing that matters in PBEsol, so the rearrangement is the defect's own, and reaches too far for this cell.", "The study goes on without counting those runs of the defect, so none of the numbers below is settled. That leaves no calculated state at a charge of +3, +2 and +1, though one there may be stable. It may lie far lower, so any formation energy below may be far too high, and any charge beyond those that were calculated is a guess. As the Fermi level rises through the gap, the defect's charge goes from 0 to −1, then −2, then −3. (0/−1) lies 1.20 eV above the valence-band top and 2.02 eV below the conduction-band bottom. (−1/−2) isn't settled: it comes out 1.38 eV above the valence-band top and 1.84 eV below the conduction-band bottom, but would move towards the trapped hole's level by as much as that one is too deep. The crossing (−1/−3) doesn't depend on that, and lies 1.88 eV above the valence-band top. (−2/−3) lies 2.39 eV above the valence-band top and 0.83 eV below the conduction-band bottom: its hole traps itself on a pair of I that were 4.06 Å apart. That comes from the closed shell's own orbital, counted from the band edge, which avoids the self-interaction that spreads such a carrier. This level moves with that edge, so HSE06's shift is no part of its depth.", "At a charge of −3, its 6 nearest I (at first 2.88 Å away) move about 0.3 Å outwards. At a charge of −1, one I atom nearby moves 1.9 Å towards the site, and then has 2 I at 2.91 Å, while 2 other I atoms move 1.1 Å. At a charge of 0, with one unpaired electron and 89% of the atoms' spin on three I, one I atom nearby moves 2.6 Å, into the empty site, and then has 4 I at 2.92 to 3.46 Å, while 2 other I atoms move 1.4 Å. At a charge of −2 the defect has the trapped hole. It is shared by two I, which close from 4.06 to 3.31 Å and hold 47% and 38% of its orbital. Another bond of 2.77 Å, between one As and one I, lengthens by 0.15 Å.", "Formation energy, not settled: 1.15 eV with the Fermi level in mid-gap (1.80 eV at the valence-band top and −2.90 eV at the conduction-band bottom), with a chemical potential, counted from the element at 0 K, of 0.00 eV for As, in equilibrium with elemental As and solid AsI₃ from the Materials Project. By these energies the crystal can't form from I₂ at 1000 K and 1 bar (−1.06 eV for I), so, of the growths that its competing phases allow, the one that needs the least of that gas is taken, whether or not it is the best. Where the energy is below zero, the defect would form until it had moved the Fermi level. These energies put the crystal 56 meV per atom above its competing phases of other formulas, so it is taken as level with them, which narrows the chemical potentials' range or fixes them.", "At a charge of 0 the defect can capture an electron from the conduction-band bottom, which frees 2.02 eV. Its luminescence isn't settled, since its levels aren't, so these numbers are only for information. The atoms then rearrange, by 61.7 amu^½ Å in mass-weighted distance, and give 0.56 eV to phonons, so the emission peaks at 1.46 eV. Of that relaxation, 0.20 eV is the correction for the cell's size, mostly for the ions' polarisation beyond it. The motion and its forces are only those within the cell. An atom moves by 1.5 Å or more, so that distance is too long if a like site lies nearer. By the forces that set off that motion, the phonons' mean energy is 15 meV, and so the Huang–Rhys factor is 38. That makes the band 0.22 eV wide at half its height in the cold, and 0.41 eV at 300 K. The two states' parabolas cross 0.95 eV up, which is the classical barrier to capture without light. Any error in HSE06's gap passes into these energies.", "At a charge of +3, +2, +1, 0, −1, −2 and −3 at least one starting structure didn't settle, or rearranged the whole cell, and is left out. At a charge of −1 or above, the vacancy's holes can bond the anions around it in many ways. So further starting structures brought those anions together, or moved one towards the empty site. The most promising new structures, if any, were also relaxed in r²SCAN+rVV10, and count where it finds them clearly lower. A still lower one isn't ruled out.", "These further numbers aren't settled. States at a charge of +3, +1, −1, −2 and −3 aren't counted, since the whole cell rearranged. A state at a charge of +2 isn't counted, since the whole cell rearranged, and some of the charge is in a band. If they are counted, then by r²SCAN+rVV10's own states, at +3, +2, +1, 0, −1, −2 and −3, without the trapped one, (+3/+1) lies 0.75 eV above the valence-band top, (+1/−1) lies 1.11 eV above the valence-band top, (−1/−3) lies 1.44 eV below the conduction-band bottom, the uncounted state at a charge of +2 misses being stable by 0.65 eV and the uncounted state at a charge of −2 misses being stable by 0.12 eV. A carrier in a wide orbital is counted from its band edge there, and moves with it from r²SCAN to HSE06. The energy of so spread a hole depends on the cell. At its one k-point, the perfect crystal's highest filled level lies 0.01 eV below the valence-band top. The formation energy in mid-gap is then 1.04 eV, under the conditions of growth that favour the defect most.", "At a charge of 0 it has in effect become I on As's site beside a vacancy of I. No barrier to that change was calculated, so a plain vacancy may persist, with other levels. Only the nearest neighbours are listed, so longer bonds may be left out."], "on_the_method": {"known_error": "This sort of defect wasn't checked systematically, but donors' levels deeper than 0.1 eV were 0.4 eV from measured ones on average, and anion vacancies' 0.6 eV; formation energies were 0.5 eV off for Schottky and Frenkel pairs, nearly all in halides, and a like calculation of neutral oxygen vacancies was 0.8 eV off."}}, "run_times": {"this_property": ["Our DFT code, r²SCAN single point, 2 runs (9 atoms): 11 s (3×3×3 k-mesh) and 23 s (5×5×5 k-mesh) on 4 vCPUs (Intel Xeon).", "Our DFT code, r²SCAN single point with band energies, 4 runs (9 atoms): from 13 s (4×4×4 k-mesh, bands at 4 k-points) to 30 s (3×3×3 k-mesh, bands at 36 k-points) on 4 vCPUs (Intel Xeon), summing to 1.7 min.", "Our DFT code, HSE06 single point with band energies (9 atoms, 3×3×3 k-mesh, bands at 4 k-points): 74 s on 16 vCPUs (Intel Xeon).", "Our DFT code, r²SCAN DFPT Γ-point phonons, permittivity and Born charges with their ground state (9 atoms, 4×4×4 k-mesh, further k-points of its own for the field's response): 75 s on 16 vCPUs (Intel Xeon).", "pydefect, finite-size charge corrections, 60 runs: 2 to 5 s each on 4 vCPUs, summing to 2.6 min.", "Its runs, timed or not, include those on the perfect crystal, and any on an element, but not those behind its hull of competing phases."]}}